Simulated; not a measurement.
{"formula": "TbN", "space_group": "Fm-3m", "property": "relaxed structure and ground state", "method": {"name": "r²SCAN+D3", "program": "our DFT code", "in_general": "The crystal is relaxed with density functional theory in our DFT code, a plane-wave PAW code, using r²SCAN+D3, with spin. That is r²SCAN, a meta-GGA functional, with the D3(BJ) correction for dispersion forces. DFT starts from a learned potential's guess (PET-MAD or PET-OMat) where that lies near the starting structure, and from the starting structure too where the guess goes far. A few collinear magnetic orders are tried wherever a moment survives, and the relaxation keeps the starting symmetry unless such an order lowers it. All this is at 0 K, for perfectly ordered crystals, without zero-point energy, spin–orbit coupling or a Hubbard U. D3 adds an attraction between pairs of atoms, whose strength goes by their elements and their numbers of neighbours. It is used with Becke–Johnson damping and without its three-body term. D4 has one, but its pair terms differ too, since they depend on charges and have other fitted numbers. In the binding between layers, chains or molecules, that difference outweighed the triples in about half of 38 crystals that we compared. For some elements the pairs' strength can change abruptly with the number of neighbours, which put steps of up to 75 meV per atom in the energies of their measured crystals as we scaled the cells. Such steps turned up with Cr, Mn, Fe, Co, Ni, Ge, Mo, Tc, Ru, Pd, In, Sn, W, Re, Tl and Pb, though seldom with some of them.", "caveats": ["Holding 4f in the core leaves false steps in formation energy. Beyond La's own error against measurement, our sesquioxides in plain r²SCAN are bound too weakly by 0.4 eV for each Pr, 0.25 for Nd and 0.1 for Sm, and too strongly by up to 0.1 for Tb to Er and 0.2 for Tm.", "The steps are smaller in alloys. The energy above competing phases mostly cancels these steps. A frozen 4f shell overstates the lanthanides' contraction. In our r²SCAN tests against measured cells, insulators' volumes were typically 2% too large with Pr or Nd and 1 to 2% too small with Dy to Tm, against 0.5% too large with Y, La or Lu.", "Our PAW files hold the 4f electrons of Tb in the core, as those of a trivalent ion, so its 4f moments and levels are left out unless a method treats that shell by name."]}, "notes": ["Tb is calculated as trivalent, with its 4f electrons held in the core, so their moment and levels are left out. Its PAW file is pslibrary's, regenerated by Quantum ESPRESSO 7.5's atomic code with an added f projector that was set by agreement with VASP.", "Holding 4f in the core leaves false steps in formation energy. Beyond La's own error against measurement, our sesquioxides in plain r²SCAN are bound too weakly by 0.4 eV for each Pr, 0.25 for Nd and 0.1 for Sm, and too strongly by up to 0.1 for Tb to Er and 0.2 for Tm. Gd's and Lu's, with 4f in the valence, are 0.15 and 0.2 too weak on that scale. The steps are smaller in alloys. The energy above competing phases mostly cancels these steps. A frozen 4f shell overstates the lanthanides' contraction. In our r²SCAN tests against measured cells, insulators' volumes were typically 2% too large with Pr or Nd and 1 to 2% too small with Dy to Tm, against 0.5% too large with Y, La or Lu."], "values": {"volume_Å3_per_atom": 14.8, "density_g_per_cm3": 9.7, "band_gap_eV": 0.29, "least_direct_gap_eV": 0.6, "magnetic_order_without_4f_moments": "none"}, "structure": {"cell": {"a": 4.91}, "sites": [["Tb", "4a", 0, 0, 0], ["N", "4b", 0.5, 0.5, 0.5]], "relaxed_in": "r²SCAN+D3", "starting_structure": "a measured one from the Crystallography Open Database", "before_relaxation": {"space_group": "Fm-3m", "cell": {"a": 4.933}, "sites": [["Tb", "4a", 0, 0, 0], ["N", "4b", 0.5, 0.5, 0.5]]}}, "measured": ["Measured at an unlisted temperature: a = 4.933 Å (Wyckoff, Crystal Structures, volume 1, 1963; COD 9008735). The relaxed volume is 1.4% smaller."], "notes_on_the_results": {"notes": ["Relaxed TbN: space group Fm-3m, 2 atoms in the primitive cell, 14.80 Å³ per atom, 9.70 g/cm³", "Neighbours: Tb has 6 N at 2.46 Å and 12 Tb at 3.47 Å [TbN₆ octahedron]. N has 6 Tb at 2.46 Å.", "Formation energy: −2.011 eV per atom, from hcp Tb (space group P6_3/mmc; taken without spin, though weak 5d moments would lower it by about 20 meV per atom) and N₂ molecules.", "Magnetism: no moments survive from a start with parallel spins. Tb's 4f moment is left out, since its 4f electrons are held in the core.", "Band gap (r²SCAN+D3): 0.29 eV, indirect, from Γ to X. The least direct gap is 0.60 eV, at X."]}, "run_times": {"this_calculation": ["Our DFT code, r²SCAN+D3 single point, 5 runs (2 atoms): from 5 s (7×7×7 k-mesh, light settings) to 10 s (14×14×14 k-mesh) on 4 vCPUs, summing to 38 s.", "Our DFT code, r²SCAN+D3 relaxation (2 atoms, 9×9×9 k-mesh, 4 steps): 8 s on 4 vCPUs (Intel Xeon).", "Our DFT code, r²SCAN+D3 single point with band energies, 2 runs (2 atoms, 9×9×9 k-mesh): 4 s (bands at 13 k-points) and 9 s (bands at 133 k-points) on 4 vCPUs.", "s-dftd3, D3 dispersion energies at several volumes (2 atoms): 1 s on 4 vCPUs (Intel Xeon).", "Together these used 4.0 vCPU-minutes."]}}